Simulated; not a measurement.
{"formula": "DyRhIn5", "space_group": "P4/mmm", "property": "surface energy and work function", "of": {"face": "(1 0 0)", "termination": "half a plane of In, with DyRhIn2 at 2.31 Å beneath it as cut"}, "method": {"name": "r²SCAN on a slab", "program": "our DFT code", "known_error": "In our r²SCAN tests, work functions were 0.2 eV too low on average and up to 0.7 (37 faces of 16 crystals), and five elements' mean surface energies within 21% of measurement; compounds' are untested."}, "notes": ["The surface stress is rough: in our test on one face of a metal, it went from 0.8 to 1.9 N/m with the mesh and the thickness.", "The cut leaves half of one plane on each side, and a face that ends in a whole plane can have very different values.", "The cut breaks 20.4 In–In (2.96 to 3.27 Å), 11.6 Dy–In (3.22 to 3.27 Å) and 5.8 Rh–In (2.74 Å) bonds per nm², for the two new faces together.", "The slab is bare and stoichiometric. A learned potential (PET-OMat) chose its cut and starting positions, from which r²SCAN relaxed it. A reconstruction may have been missed, and no other thickness was tried.", "The remaining notes are on the crystal's structure and ground state.", "Dy is calculated as trivalent, with its 4f electrons held in the core, so their moment and levels are left out. Its PAW file is pslibrary's, regenerated with an added f projector that was set by agreement with VASP."], "structure": {"cell": {"a": 4.623, "c": 7.429}, "sites": [["Dy", "1a", 0, 0, 0], ["Rh", "1b", 0, 0, 0.5], ["In", "1c", 0.5, 0.5, 0], ["In", "4i", 0, 0.5, 0.301]], "relaxed_in": "r²SCAN", "starting_structure": "a calculated one from the Materials Project", "slab": {"atoms": 42, "thickness_A": 13.9, "surface_cell": {"a": 4.62, "b": 14.86, "gamma": 90.0}}}, "values": {"surface_energy_J_per_m2": 1.01, "work_function_eV": 4.27, "tensile_surface_stress_averaged_over_directions_N_per_m": 1.8, "outer_atoms_move_out_from_slab_middle_A": {"In": 0.01}}, "ground_state": {"method": "r²SCAN", "program": "our DFT code", "energy_above_hull_meV_per_atom": 0, "magnetic_order_without_4f_moments": "none"}, "notes_on_the_results": {"notes": ["Another cut of this face gives 0.96 J/m², as the mean of its two sides."]}, "run_times": {"this_property": ["The learned potential PET-OMat, first guess at the structure, which DFT may not use (7 atoms): 10 s on 4 vCPUs (AMD EPYC).", "The learned potential PET-OMat, screening and relaxations of candidate slabs, 3 runs (at most 112 atoms): from 30 s (1 face) to 4.6 min (13 faces) on 16 vCPUs, summing to 5.8 min.", "Our DFT code, r²SCAN relaxation in a fixed cell, 4 runs (cell with vacuum): from 17 s (14 atoms, 64 k-points, 4 steps) to 60 s (35 atoms, 24 k-points, 5 steps) on 16 vCPUs (AMD EPYC), summing to 2.6 min.", "Our DFT code, r²SCAN single point, 4 runs: from 22 s (14 atoms, 720 k-points) to 52 s (35 atoms, 54 k-points, cell with vacuum) on 16 vCPUs (AMD EPYC), summing to 2.8 min.", "Our DFT code, r²SCAN single point, 4 runs: from 20 s (7 atoms, 1,296 k-points) to 53 s (7 atoms, 1,458 k-points) on 4 vCPUs (AMD EPYC), summing to 2.6 min.", "Together these used 3.2 vCPU-hours.", "These runs were for 4 cuts of its faces together."]}}